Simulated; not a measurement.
{"formula": "Ag2Al2Se3S", "space_group": "C2", "property": "point defect", "of": {"defect": "interstitial H"}, "method": {"name": "r²SCAN supercell at one k-point, searched from several starting structures in PBEsol, corrected for its size, and set against HSE06's band edges", "program": "VASP 6.6.1, with our DFT code for the band edges and the permittivity, and pydefect 0.10.1 for the correction", "known_error": "Hydrogen's levels were 0.07 eV from measured ones on average in eight semiconductors; formation energies were 0.5 eV off for Schottky and Frenkel pairs, nearly all in halides, and a like calculation of neutral oxygen vacancies was 0.8 eV off."}, "notes": ["Charges from +1 to −1 were calculated, in a supercell of 48 atoms whose images lie 10.9 Å apart. There, at one mean-value k-point, away from Γ, VASP relaxed twelve defect structures with PBEsol, and then, with r²SCAN, the best at each charge that the defect held. A relaxation stops, often at its first step in the second functional, once it is predicted to gain under 4 meV more in the first or 8 meV in the second, and that gain is counted. One that runs out of steps may have up to 50 meV left. The size correction (after Kumagai and Oba) uses a static permittivity of 8.0 to 8.5 by axis.", "H₂ is taken as no richer than at 1000 K and 1 bar, and all else is at 0 K. Steam and hydrogen's other gaseous compounds are counted only as solids at 0 K, so in a crystal that hydrogen reduces easily the true formation energy is higher.", "Only its likeliest places were calculated, so a lower one may have been missed. Only the nearest neighbours are listed, so longer bonds may be left out. HSE06 often makes so wide a gap too narrow, by a few tenths of an eV or, in the widest, by over 2 eV, so levels may lie further from one edge or both than is given, and one just inside the true gap may be missed. The edges' error also passes into the formation energies of charged states, and of those with a shallow or localised carrier.", "The remaining notes are on the crystal's structure and ground state.", "r²SCAN puts Cu's and Ag's filled d levels too high, so such a compound's gap is typically 0.6 to 1.1 eV too narrow, and can close."], "values": {"host_band_gap_eV": 2.5, "stable_charges": [1, -1], "transition_levels": [{"charges": "+1/-1", "above_valence_band_eV": 1.52, "below_conduction_band_eV": 0.98}], "formation_energy_with_fermi_level_at_valence_band_top_eV": {"+1": 0.42, "0": 2.25, "-1": 3.46}, "formation_energy_with_fermi_level_in_mid_gap_eV": 1.67, "growth_for_these_energies": {"favours_the_defect": "most", "chemical_potentials_from_elements_at_0_K_eV": {"H": -0.71}, "in_equilibrium_with": ["H₂ gas at 1000 K and 1 bar"]}, "capture_of_a_carrier": {"charge_before": 0, "captures": "electron", "zero_phonon_line_eV": 1.28, "relaxation_energy_eV": 1.02, "mean_phonon_energy_meV": 30, "huang_rhys_factor": null, "classical_barrier_to_nonradiative_capture_eV": 0.02, "emission_peak_if_radiative_eV": null, "emission_width_at_300_K_eV": null}}, "structure": {"cell": {"a": 12.223, "b": 5.982, "c": 5.883, "beta": 118.28}, "sites": [["Ag", "4c", 0.1158, 0, 0.8415], ["Al", "4c", 0.1233, 0.489, 0.3775], ["Se", "2a", 0, 0.7069, 0], ["Se", "4c", 0.2539, 0.7348, 0.7204], ["S", "2b", 0, 0.296, 0.5]], "relaxed_in": "r²SCAN", "starting_structure": "a calculated one from the Open Quantum Materials Database"}, "ground_state": {"method": "r²SCAN", "program": "our DFT code", "energy_above_hull_meV_per_atom": 3, "magnetic_order": "none"}, "notes_on_the_results": {"notes": ["Aligned by the mean electrostatic potential, HSE06's valence-band top lies 0.45 eV below r²SCAN's, and its conduction-band bottom 0.11 eV above r²SCAN's, whose gap is 1.94 eV with the supercell's settings. Unless it is said below, a deep level stays put while those edges move, so its depth changes by that edge's shift.", "The level (+1/−1) takes more than one electron at once (negative U), and there the charge 0 lies 0.31 eV higher.", "At a charge of +1, it has 1 S at 1.39 Å, and one Ag atom has moved 0.9 Å away from it. At a charge of −1, it has 2 Al at 1.79 Å.", "At a charge of 0 the defect can capture an electron from the conduction-band bottom, which frees 1.28 eV. The atoms then move, by 10.8 amu^½ Å in mass-weighted distance, and give 1.02 eV to phonons, so the emission peaks at 0.26 eV. Of that relaxation, 0.11 eV is the correction for the cell's size, mostly for the ions' polarisation beyond it. The motion and its forces are only those within the cell. By the forces that set off that motion, the phonons' mean energy is 30 meV, and so the Huang–Rhys factor is 35. That makes the band 0.41 eV wide at half its height in the cold, and 0.57 eV at 300 K. The two states' parabolas cross 0.02 eV up, which is the classical barrier to capture without light. Any error in HSE06's gap passes into these energies. This capture is at the level (0/−1), 1.22 eV above the valence-band top and 1.28 eV below the conduction-band bottom. That isn't among the levels above, since the state at a charge of 0 misses being stable by 0.31 eV where it comes nearest. In that state, with one unpaired electron and 58% of the atoms' spin on two Ag and one H, it has 2 Ag at 1.81 Å. Stiff modes rule the phonons' mean energy, and far softer ones the atoms' motion, so that Huang–Rhys factor can't be trusted. By these energies so much of what the capture frees goes to phonons that it would hardly give light, so its peak and width are only for information. In our tests in GaN, this method's emission peaks were 0.15 to 0.9 eV too low."]}, "run_times": {"this_property": ["Our DFT code, r²SCAN single point (8 atoms, 60 k-points): 11 s on 4 vCPUs (AMD EPYC).", "Our DFT code, HSE06 single point with band energies (8 atoms, 60 k-points, bands at 3 k-points): 76 s on 16 vCPUs (AMD EPYC).", "Our DFT code, r²SCAN single point with band energies (8 atoms, 5×5×5 k-mesh, bands at 4 k-points): 15 s on 4 vCPUs (AMD EPYC).", "Our DFT code, r²SCAN DFPT Γ-point phonons, permittivity and Born charges with their ground state (8 atoms, 75 k-points, further k-points of its own for the field's response): 47 s on 16 vCPUs (AMD EPYC).", "pydefect, finite-size charge corrections, 14 runs: 2 to 3 s each on 4 vCPUs (AMD EPYC), summing to 36 s.", "Its runs, timed or not, include those on the perfect crystal, and any on an element, but not those behind its hull of competing phases."]}}